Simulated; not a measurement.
{"formula": "Y2ZrZn6", "space_group": "P6/mmm", "property": "optical response and colour of a metal", "method": {"name": "r²SCAN", "program": "dft", "known_error": "In our tests on 21 metals, its reflectance near 633 nm missed the measured one by 4 percentage points in the median, but by 19 to 28 in copper, TiN and AuAl₂, and in an earlier test by 38 in VN."}, "notes": ["The spectrum is that of independent particles, without local fields or spin–orbit coupling. The free electrons' damping isn't calculated, but taken as 0.1 eV. The transitions between bands are smeared by 0.1 eV, and their lifetimes, which would smooth peaks and dips, are left out.", "A reflectance is a flat surface's at normal incidence, and the colour is that of its mirror reflection in daylight. They and ε are means over polarisations. The film is free-standing and has that mean ε, and the sunlight is AM1.5G. The sphere is far smaller than the wavelength, and a value for a range is a mean over photon energy.", "These are the figures of the magnetic order that is given, and can change much with that order. The plasma energy and colour can be far off if the moments are false.", "The lowest plasmon is taken as the first energy at which ε₁ rises through zero with an ε₂ under 2, or under 5 if that zero is sharp. The strongest peak of energy loss can lie far higher. Over 8 eV ε₁ often grazes zero, so the plasmon can be many eV wide, and another zero could have counted. Its energy hasn't been tested against measurement.", "The remaining notes are on the crystal's structure and ground state.", "r²SCAN can give a metal moments that are too large, or that the real one lacks, and can choose the wrong order."], "values": {"unscreened_plasma_energy_of_free_electrons_eV": 4.33, "least_unscreened_plasma_energy_over_polarisations_eV": 3.53, "polarisation_of_plasmon_and_onset": "along c", "lowest_plasmon_eV": 14.01, "interband_onset_eV": null, "reflectance_percent": {"450 nm": 38, "550 nm": 48, "633 nm": 56, "650 nm": 57}, "permittivity_at_633_nm": {"ε1": -5.6, "ε2": 14}, "interband_ε2": {"0.5 eV": 57, "0.75 eV": 39, "1 eV": 22, "1.25 eV": 22, "1.5 eV": 22, "2 eV": 13, "3 eV": 6.9, "5 eV": 9.7}, "plasmonic_quality_−ε1/ε2_at_633_nm": 0.41, "colour_CIELAB": {"L*": 75, "a*": 4, "b*": 11, "C*": 12}, "sunlight_absorbed_by_an_opaque_piece_percent": 43, "daylight_through_a_10_nm_film_percent": 39, "width_of_hyperbolic_range_eV": 0.0, "absorption_of_a_small_sphere_in_water_um2_per_um3": {"400 to 700 nm": 23, "700 to 1350 nm": 6.5}, "mean_interband_ε2_from_800_to_2500_nm": 30}, "structure": {"cell": {"a": 7.586, "c": 3.4}, "sites": [["Y", "2c", "1/3", "2/3", 0], ["Zr", "1a", 0, 0, 0], ["Zn", "6k", 0.3277, 0, 0.5]], "relaxed_in": "r²SCAN", "starting_structure": "a calculated one from the Alexandria database"}, "ground_state": {"method": "r²SCAN", "program": "dft", "energy_above_hull_meV_per_atom": 35, "magnetic_order": "ferromagnetic"}, "notes_on_the_results": {"notes": ["The free electrons' plasma energy is 4.33 eV (3.5 across c and 5.6 along c). The plasmon is given for light polarised along c, where the crystal conducts best. That polarisation's ε₁ first rises through zero at 3.33 eV, but with an ε₂ of 6.0 that is too damped to count as a plasmon. The lowest zero that is sharp, or has little loss, is the plasmon at 14.01 eV.", "Up to 8 eV, the mean ε₂ of the transitions between bands has a local peak of 13 at 4.5 eV. For light polarised along c, the ε₂ of the transitions between bands is already over 1 at 0.3 eV, the lowest energy that is looked at, so no onset is given. A clear window, in which it stays under 1 just above the plasmon, is looked for only where the plasmon lies under 5 eV.", "At 633 nm, by axis, ε is −3.9 + 11i across c and −9.0 + 19i along c. Depending on the polarisation, it reflects 52% across c and 64% along c, a contrast of 11 points by the unrounded values.", "The absorption of a small sphere of it in water has no strong, clear peak between 0.5 and 5 eV, but rises to 57 μm² per μm³ by 5 eV. The sphere's plasmon needs ε₁ near −3.5 and a small ε₂.", "From 2.36 eV to 3.33 eV, ε₁ is negative for one polarisation and positive for another, and that is the widest of several such stretches. But to count as hyperbolic it has to be larger in size than ε₂ in both, and no such range is 0.05 eV wide. Within that stretch it comes nearest at 2.92 eV, where ε is 4.3 + 6.8i across c and −4.4 + 7.7i along c."]}, "run_times": {"this_property": ["r²SCAN single point with independent-particle optics (9 atoms, 720 k-points, 121 bands, k·p interpolation between the k-points, spin-polarised): 2.5 min on 4 vCPUs (AMD EPYC)."]}}